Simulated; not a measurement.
{"reaction": "BMe2Cl → BMe2 + Cl", "what": "Loss of Cl from chlorodimethylborane as a radical, in the gas", "ligands": {"Me": "methyl"}, "about": "Each species is calculated as one uncharged molecule in vacuum, in its lowest form found, whatever its form in a real solid, liquid or vapour. Molecules are chosen to fill series, and some have never been made.", "series": ["Loss of Cl from MMe2Cl as a radical, in the gas", "Loss of X from BMe2X as a radical, in the gas", "Loss of Cl from BClZ2 as a radical, in the gas", "Loss of Cl from BClₙMe₃₋ₙ as a radical, in the gas"], "method": {"program": "The DFT code, in Gaussian basis sets, with all electrons and scalar relativity (X2C).", "structures": "Shapes, conformers and spins were searched with the learned potential OrbMol-v2. The lowest few of each spin were then relaxed in PBE0-D3(BJ), which also gave the harmonic vibrations. That used x2c-TZVPPall on C and H, and the energies' basis on other atoms.", "energies": "Single points on those structures, each with a search for lower electronic states, in x2c-TZVPPall (quadruple zeta from K on) with added diffuse functions, and with no counterpoise correction. Open shells are unrestricted, and so is a singlet where that lowers it. Each species has the spin that is lowest in ωB97M-V, which is the main method. ωB97M(2) is a double hybrid.", "CCSD(T)": "On restricted Hartree–Fock orbitals, in x2c-TZVPPall, plus MP2's change on going to x2c-QZVPPall with added diffuse functions. Hf to Hg instead have cc-pwCVTZ-PP and cc-pwCVQZ-PP, with core potentials. The valence is correlated, with any shells just under it, and the rest is frozen. It isn't extrapolated to a complete basis.", "thermal_terms": "An ideal gas at 1 bar, of rigid rotors with PBE0-D3(BJ)'s unscaled harmonic vibrations. The entropy of modes under about 100 cm⁻¹ is damped by Grimme's formula. Only one conformer counts, so entropies and free energies of floppy molecules are rough. All the methods share these terms, and the spin–orbit shift.", "charges_and_bond_orders": "Intrinsic charges and spin populations come from the DFT code's own form of intrinsic atomic orbitals, and bond orders are Wiberg–Mayer indices in similar orbitals.", "spin_orbit_coupling": "Only degenerate radicals' first-order lowering is counted, from their PBE0 orbitals, or for a free atom from the DFT code's built-in PBE atom."}, "check_against_measurements": "This reaction counts as unchecked, as the check had too few cases like it. On 36 measured main-group bond enthalpies (nearly all to H, halogens or alkyls, and none of them to Ga or In), ωB97M-V is off by a mean of 10 kJ/mol (3.1%), and passes the marks that were set beforehand.", "check_of_the_search": "Of 139 random reactions that were searched again, with 2.5 times the effort and other random starts, 0 of 263 species and 2 of 32 saddles came out over 4 kJ/mol lower. The largest fall in a barrier was 41 kJ/mol (13%). The reaction enthalpies moved by a mean of 0.1 kJ/mol (0.04%). That leaves out 1 whose repeat hadn't ended.", "products_less_reactants": {"enthalpy_at_298_K_kJ_per_mol": {"ωB97M-V": 528.3, "PBE0-D3(BJ)": 513.8, "r²SCAN-D4": 508.2, "ωB97M(2)": 524.0, "CCSD(T)": 516.7}, "agreement": "The 5 values agree on its sign. They span 20 kJ/mol, or 4% of ωB97M-V's.", "its_parts_kJ_per_mol": {"ωB97M-V electronic energy": 539.8, "spin–orbit shift": -3.7, "PBE0-D3(BJ) zero-point energy": -11.7, "heating to 298 K": 3.8}, "PBE0-D3(BJ)_entropy_at_298_K_J_per_mol_K": 142, "ωB97M-V_Gibbs_energy_at_1_bar_kJ_per_mol": {"298 K": 486, "500 K": 456, "700 K": 427}, "D3(BJ)_dispersion's_part_of_PBE0's_value_kJ_per_mol": 5.3}, "the_broken_bond_in_PBE0-D3(BJ)": {"ligand": "Cl", "distances_Å": {"B–Cl": 1.772}, "bond_order": 1.2, "relaxed_force_constant_N_per_m": 308, "ligand's_intrinsic_charge_e": -0.12, "ligand's_Bader_charge_e": -0.73, "electronic_energy_to_part_the_unrelaxed_fragments_kJ_per_mol": 527, "their_relaxation_afterwards_kJ_per_mol": {"the rest": -2, "the ligand": 0}}, "ceilings_on_the_rate": {"method": "A rough ceiling, as no path was searched: the equilibrium constant, times the rate at which the two products would rejoin if every collision of hard spheres 5 Å across did so, and at most kT/h. A barrier to rejoining, a change of spin or the need to line up makes the real rate lower, perhaps by powers of ten. It's the forward rate alone, in the high-pressure limit, so a small molecule at a reactor's pressure can be far slower, and a surface far faster. The rates aren't checked against measurements, and an error of 10 kJ/mol changes one 8-fold at 300 °C. The methods share their entropies, whose error can be tenfold too, and isn't in the spread.", "200 °C": {"log10_of_the_rate_per_s": {"ωB97M-V": -40.9, "PBE0-D3(BJ)": -39.3, "r²SCAN-D4": -38.7, "ωB97M(2)": -40.4, "CCSD(T)": -39.6}, "spread_across_methods_in_powers_of_ten": 2.2, "in_ωB97M-V": {"set_by": "the products' parting", "ΔH_kJ_per_mol": 529, "log10_of_the_prefactor_of_exp(−ΔH/RT)_per_s": 17.5}}, "300 °C": {"log10_of_the_rate_per_s": {"ωB97M-V": -30.7, "PBE0-D3(BJ)": -29.4, "r²SCAN-D4": -28.9, "ωB97M(2)": -30.3, "CCSD(T)": -29.6}, "spread_across_methods_in_powers_of_ten": 1.8, "in_ωB97M-V": {"set_by": "the products' parting", "ΔH_kJ_per_mol": 530, "log10_of_the_prefactor_of_exp(−ΔH/RT)_per_s": 17.6}}, "400 °C": {"log10_of_the_rate_per_s": {"ωB97M-V": -23.5, "PBE0-D3(BJ)": -22.4, "r²SCAN-D4": -22.0, "ωB97M(2)": -23.2, "CCSD(T)": -22.6}, "spread_across_methods_in_powers_of_ten": 1.6, "in_ωB97M-V": {"set_by": "the products' parting", "ΔH_kJ_per_mol": 530, "log10_of_the_prefactor_of_exp(−ΔH/RT)_per_s": 17.6}}}, "species": [{"species": "BMe2Cl", "name": "chlorodimethylborane", "formula": "C2H6BCl", "spin": "singlet", "starts_relaxed": {"by the learned potential": 16, "by DFT, until clearly higher": 1}, "in_PBE0-D3(BJ)": {"bonds_to_the_centre": [{"ligand": "Me", "count": 2, "distances_Å": {"B–C": 1.557}, "bond_order": 1.04, "relaxed_force_constant_N_per_m": 382, "ligand's_intrinsic_charge_e": -0.11}, {"ligand": "Cl", "count": 1, "distances_Å": {"B–Cl": 1.772}, "bond_order": 1.2, "relaxed_force_constant_N_per_m": 308, "ligand's_intrinsic_charge_e": -0.12}], "angles_degrees": {"C–B–C": [124], "C–B–Cl": [118]}, "centre's_charge_e": {"intrinsic": 0.34, "Bader": 2.02}, "dipole_moment_D": 1.64, "highest_filled_level_eV": -8.29, "orbital_gap_eV": 7.57, "zero_point_energy_kJ_per_mol": 204.9, "entropy_at_298_K_J_per_mol_K": 315, "strongest_harmonic_infrared_bands_[cm⁻¹,km/mol]": [[909, 24], [1102, 213], [1170, 41], [1322, 41], [1341, 138]], "atoms_Å": "B 0.000 0.000 0.000; C -0.277 -1.231 0.911; H -1.266 -1.620 0.631; H -0.326 -0.994 1.974; H 0.431 -2.046 0.743; C 0.705 -0.081 -1.386; H 0.410 0.709 -2.077; H 1.781 0.044 -1.207; H 0.584 -1.056 -1.861; Cl -0.519 1.593 0.576"}}, {"species": "BMe2", "name": "dimethylboron", "formula": "C2H6B", "spin": "doublet", "⟨S²⟩_in_ωB97M-V": 0.751, "starts_relaxed": {"by the learned potential": 16, "by DFT, until clearly higher": 1}, "in_PBE0-D3(BJ)": {"bonds_to_the_centre": [{"ligand": "Me", "count": 2, "distances_Å": {"B–C": 1.544}, "bond_order": 1.09, "relaxed_force_constant_N_per_m": 382, "ligand's_intrinsic_charge_e": -0.12}], "angles_degrees": {"C–B–C": [129]}, "centre's_charge_e": {"intrinsic": 0.25, "Bader": 1.37}, "centre's_intrinsic_spin_population": 0.91, "dipole_moment_D": 1.06, "highest_filled_level_eV": -4.94, "orbital_gap_eV": 4.09, "zero_point_energy_kJ_per_mol": 193.3, "entropy_at_298_K_J_per_mol_K": 291, "strongest_harmonic_infrared_bands_[cm⁻¹,km/mol]": [[1009, 20], [1174, 29], [1328, 125], [1450, 16], [3056, 39]], "atoms_Å": "B 0.000 0.000 0.000; C -0.591 -1.391 -0.316; H -1.678 -1.278 -0.183; H -0.285 -2.186 0.365; H -0.435 -1.714 -1.353; C 0.295 1.178 -0.953; H -0.325 1.179 -1.859; H 1.333 1.023 -1.287; H 0.269 2.165 -0.491"}}, {"species": "Cl", "name": "chlorine atom", "formula": "Cl", "smiles": "[Cl]", "spin": "doublet", "⟨S²⟩_in_ωB97M-V": 0.752}], "run_times": ["search over shapes, conformers and spins, with the learned potential OrbMol-v2, 2 runs (9 to 10 atoms): 16 to 27 s each on 4 vCPUs (AMD EPYC).", "PBE0-D3(BJ) relaxations and vibrations, in the DFT code, 3 runs (1 to 10 atoms): 5 to 55 s each on 4 vCPUs (AMD EPYC, Intel Xeon).", "single points in four functionals, with PBE0's charges and bond orders, in the DFT code, 3 runs (1 to 10 atoms): 7 to 66 s each on 4 vCPUs (AMD EPYC, Intel Xeon).", "CCSD(T) in a triple-zeta basis, and MP2 in a quadruple-zeta one, in the DFT code, 2 runs (9 to 10 atoms): 23 to 32 s each on 8 vCPUs (AMD EPYC).", "CCSD(T) in a triple-zeta basis, and MP2 in a quadruple-zeta one, in the DFT code (1 atoms): 4 s on 4 vCPUs (AMD EPYC).", "PBE0-D3(BJ) single points of the two unrelaxed fragments, in the DFT code (9 atoms): 6 s on 4 vCPUs (AMD EPYC)."]}